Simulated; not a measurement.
{"formula": "CH5B9Br5Cs", "space_group": "P4/nmm", "property": "surface energy and band edges", "of": {"face": "(1 0 1)", "termination": "H, with H at 0.90 Å beneath it as cut"}, "method": {"name": "r²SCAN+rVV10 on a slab, with HSE06 for the band edges that are marked so", "program": "dft", "known_error": "In our tests on ten faces, ionisation energies were on average 0.4 eV off in HSE06 and 0.8 in r²SCAN, and up to 1.1 and 1.7 too low (MgO), and seven faces' affinities 0.3 and 0.4 eV off on average, and up to 0.9 and 1.2; the surface energy is untested."}, "notes": ["Layers, chains or molecules can stay where the learned potential left them, with forces under the limit, so the outer atoms' moves are unsure.", "The cut isn't flat, but goes round some atoms.", "The cut breaks 5.4 Cs–Br (3.79 to 4.19 Å) bonds per nm², for the two new faces together.", "The slab is bare and stoichiometric. A learned potential (PET-OMat) chose its cut and starting positions, from which r²SCAN+rVV10 relaxed it, with its middle held. A reconstruction may have been missed.", "The remaining notes are on the crystal's structure and ground state.", "The gap in r²SCAN+rVV10 is typically 20 to 30% too narrow, by our tests."], "values": {"surface_energy_J_per_m2": 0.12, "ionisation_energy_eV": 6.38, "electron_affinity_eV": 2.62, "ionisation_energy_hse06_eV": 6.85, "electron_affinity_hse06_eV": 2.34, "gap_at_face_eV": 3.76, "tensile_surface_stress_averaged_over_directions_N_per_m": 0.0, "outer_atoms_move_out_from_slab_middle_A": {"H": 0.03}}, "structure": {"origin_choice": 2, "cell": {"a": 8.376, "c": 10.393}, "sites": [["Cs", "2a", 0.75, 0.25, 0], ["B", "2c", 0.25, 0.25, 0.1943], ["B", "8i", 0.25, 0.0943, 0.4428], ["B", "8j", 0.1407, 0.1407, 0.2979], ["C", "2c", 0.25, 0.25, 0.5313], ["H", "2c", 0.25, 0.25, 0.6348], ["H", "8i", 0.25, 0.5356, 0.4875], ["Br", "2c", 0.25, 0.25, 0.0078], ["Br", "8j", 0.0134, 0.0134, 0.773]], "relaxed_in": "r²SCAN+rVV10", "starting_structure": "a measured one from the Crystallography Open Database", "slab": {"atoms": 126, "thickness_A": 19.6, "surface_cell": {"a": 8.38, "b": 13.35, "gamma": 90.0}}}, "ground_state": {"method": "r²SCAN+rVV10", "program": "dft", "energy_above_hull_meV_per_atom": 52, "magnetic_order": "none"}, "run_times": {"this_property": ["The learned potential PET-OMat, first guess at the structure, which DFT may not use (42 atoms): 10 s on 4 vCPUs (AMD EPYC).", "The learned potential PET-OMat, screening and relaxations of candidate slabs, 4 runs: from 3.5 min (at most 128 atoms, 1 face) to 15 min (at most 128 atoms, 10 faces) on 16 vCPUs, summing to 33 min.", "r²SCAN+rVV10 relaxation in a fixed cell, 8 runs (4 k-points, cell with vacuum): from 26 s (84 atoms, 5 steps) to 54 s (126 atoms, 6 steps) on 16 vCPUs (AMD EPYC), summing to 5.3 min.", "r²SCAN+rVV10 single point, 13 runs: from 9 s (42 atoms, 24 k-points) to 39 s (126 atoms, 6 k-points, cell with vacuum) on 16 vCPUs (AMD EPYC), summing to 5.1 min.", "r²SCAN+rVV10 single point (42 atoms, 18 k-points): 19 s on 4 vCPUs (AMD EPYC).", "r²SCAN+rVV10 single point (42 atoms, 3×3×3 k-mesh): 9 s on 16 vCPUs (AMD EPYC).", "r²SCAN+rVV10 single point with band energies, 5 runs: from 7 s (42 atoms, 18 k-points, bands at 1 k-point) to 89 s (126 atoms, 6 k-points, bands at 14 k-points, cell with vacuum) on 16 vCPUs (AMD EPYC), summing to 4.7 min.", "r²SCAN+rVV10 single point with band energies (42 atoms, 8 k-points, bands at 1 k-point): 19 s on 4 vCPUs (AMD EPYC).", "HSE06 single point with band energies (42 atoms, 8 k-points, bands at 1 k-point): 20 s on 16 vCPUs (AMD EPYC).", "HSE06 single point, 4 runs (84 atoms, cell with vacuum): from 54 s (2 k-points) to 87 s (4 k-points) on 16 vCPUs (AMD EPYC), summing to 4.8 min.", "Together these used 14 vCPU-hours.", "These runs were for 4 cuts of its faces together."]}}